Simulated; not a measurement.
{"material": "A free film of polar orthorhombic (Pca2₁) Hf0.5Zr0.5O2 with (001) faces, 8 layers of cations thick, with its lattice free, bare", "series": ["A free film of polar orthorhombic (Pca2₁) Hf0.5Zr0.5O2 with (001) faces, 8 layers of cations thick, bare. What changes is the strain.", "A free film of polar orthorhombic (Pca2₁) Hf0.5Zr0.5O2 with (001) faces, with its lattice free, bare. What changes is the thickness.", "A free film of a compound in the phase polar orthorhombic (Pca2₁) with (001) faces, 8 layers of cations thick, with its lattice free, bare. What changes is the compound.", "A free film of Hf0.5Zr0.5O2 with faces that come from the fluorite cube's {100}, 8 layers of cations thick, with its lattice free, bare. What changes is the phase and its face."], "method": "Plane-wave PAW DFT in VASP 6.6.1, with static nuclei and a 600 eV cutoff, on a neutral periodic film of Zr8Hf8O32 with 14 Å of vacuum and a dipole correction. It was cut from the crystal's r²SCAN+rVV10 structure (indexed on a cell of 5.249, 5.038 and 5.061 Å at 90.0°, 90.0° and 90.0°), with a face of 5.038 × 5.249 Å at 90.0°. Hf and Zr fill alternate planes, which cross the film. Energies are on a 2×2 k-mesh that is shifted off Γ. Levels are on a 2×2 one with Γ, which can miss a band's edge, and so are HSE06's energies, as differences from r²SCAN+rVV10's. One-shot HSE06 is HSE06's energy and levels on r²SCAN+rVV10's orbitals, without self-consistency. There is no vibrational energy, substrate or electrode. It began as the film that was found at that lattice with the help of the learned potential PET-MAD, whose search is in its own record, and r²SCAN+rVV10 then relaxed its atoms and its face's cell, with steps from PET-MAD. Areas are those before that, and its bonds are compared with the crystal's with that strain undone. That ended out of its phase, so it also freed 1 other form from that lattice. This one ended lowest, and came from another start than the first. The energy gained by freeing the lattice counts from the lower of that start and the first. Every atom was free, with no symmetry. The other functionals' values are single points on that structure and on its crystal's. By our own marks, a film keeps its phase if at most a twentieth of its middle layers' bonds break, as few are new, and as vectors they lie within 0.35 Å of the crystal's on average. A bond that moves by over 1.2 Å counts as broken.", "known_errors": ["r²SCAN+rVV10's bare surface energies, as means over Wulff shapes, against 17 measured on oxides, nearly all by calorimetry on powders: 28% off on average (our mark is 25%), and 7 are too large in size; the changes between them are 79% off (mark 50%), and 37 of 49 go the right way. This missed our marks. The measurements disagree too: monoclinic ZrO2 has 3.45 J/m² by its heat of solution (Radha et al., 2009), and 1.93 by that of adsorbing water (Drazin and Castro, 2015).", "r²SCAN+rVV10's shifts of the outer atoms, against 18 from diffraction on TiO2, Al2O3, MgO and ZnO: 64% off on average (our mark is 40%), and 12 are too large in size; 16 of 18 have the right sign. This missed our marks.", "The crystals' ionisation energies in HSE06, one-shot or self-consistent, against 9 from photoemission on oxides and GaN: 7% off on average (our mark is 10%), and 3 are too large in size; the changes between them are 71% off (mark 50%), and 24 of 27 go the right way. This missed our marks.", "A search with twice the effort, from another seed, found a lower form, by over 0.02 J/m², in 0 of 40 bare films that keep their phase. The largest gain was 0.00 J/m², or 0% of their mean surface energy.", "The records give the forms so found, but a film with no such start may have missed as much.", "In PBEsol, Quantum ESPRESSO's energies for each area differ from VASP's by 1.1% on average, in 82 of our bare films.", "On average over the 306 of our bare Hf0.5Zr0.5O2 films that had both, one-shot HSE06 differs from self-consistent HSE06 by 0.2% in the energy for each area, +0.05 eV (+0.6%) in the ionisation energy and +0.13 eV (+2.4%) in the gap."], "doubts": ["Some of these results are doubtful; see the notes after them."], "thickness_at_the_crystal's_density_nm": 2.02, "r²SCAN+rVV10_phase": "Of the 70 bonds that its middle has as cut, it has broken 14, and it has made 7 new. As vectors they lie 0.79 Å from the crystal's. The coordination there is 6.5. So it has left its phase, as it was cut. Of the compound's crystals that we calculated, each turned and strained to fit, the nearest to its middle is tetragonal (P4₂/nmc), with the atoms a root-mean-square 0.21 Å off, and the next is non-polar orthorhombic (Pbcn), at 0.44 Å. That is no close fit.", "energies": {"about": "The film's energy over that of its crystal, for the area of its two faces, so it's their mean.", "excess_energy_J_per_m2": {"r²SCAN+rVV10": 1.371, "r²SCAN": 1.056, "PBEsol": 0.969, "LDA": 1.283, "one-shot HSE06": 0.846, "HSE06": 0.841, "spread_as_percent_of_the_main_value": 39}, "the_compound's_usual_phase": "monoclinic (P2₁/c)", "the_film's_energy_over_that_phase's_crystal_meV_per_cation": {"r²SCAN+rVV10": 322.1, "r²SCAN": 273.2, "PBEsol": 255.8, "LDA": 308.6, "one-shot HSE06": 241.3, "HSE06": 240.6}, "its_own_crystal's_part_of_that_meV_per_cation": {"r²SCAN+rVV10": 39.3, "r²SCAN": 55.3, "PBEsol": 55.8, "LDA": 43.9, "one-shot HSE06": 66.7, "HSE06": 67.1}}, "r²SCAN+rVV10_stress": {"principal_strains_percent": [6.54, -6.98], "energy_gained_by_freeing_the_lattice_meV_per_cation": 86.7}, "r²SCAN+rVV10_polarisation": {"the_crystal's_bound_charge_by_formal_charges": "0.91 e on each face of the cell (55 μC/cm²), positive on the bottom"}, "levels_eV": {"the_top's_vacuum_over_the_bottom's": {"r²SCAN+rVV10": -0.01, "r²SCAN": -0.01, "PBEsol": -0.01, "LDA": -0.01, "HSE06": -0.01}, "about_the_edges": "Against the vacuum beside each face. The film's own edges are its last filled and first empty levels, wherever in the film they lie.", "the_film's_own_edges": {"r²SCAN+rVV10": {"top": {"ionisation_energy": 8.26, "electron_affinity": 3.5}, "bottom": {"ionisation_energy": 8.27, "electron_affinity": 3.51}, "gap": 4.76}, "one-shot HSE06": {"top": {"ionisation_energy": 9.04, "electron_affinity": 3.01}, "bottom": {"ionisation_energy": 9.05, "electron_affinity": 3.02}, "gap": 6.03}, "HSE06": {"top": {"ionisation_energy": 9.02, "electron_affinity": 3.11}, "bottom": {"ionisation_energy": 9.03, "electron_affinity": 3.12}, "gap": 5.91}}}, "r²SCAN+rVV10_structure": {"about": "Coordinations are Hoppe's effective ones, with their weighted bond lengths. An anion's charge is Bader's, with its hydrogens'. A face's anions are those down to 1.2 Å under its outer layer of cations.", "space_group_within_0.05_A": "P-1", "its_cut_leaves_two_like_faces": false, "the_crystal": {"coordination": 6.8, "bond_A": 2.139, "bader_charge_e": 2.67, "anions": ["4 O on 3 cations at 2.11 Å, -1.33 e", "4 O on 4 cations at 2.18 Å, -1.34 e"]}, "layers_of_cations_from_the_top": {"coordination": [5.1, 6.2, 6.5, 6.5, 6.5, 6.5, 6.2, 5.1], "bond_A": [2.07, 2.112, 2.123, 2.124, 2.124, 2.123, 2.112, 2.07], "bader_charge_e": [2.61, 2.64, 2.65, 2.65, 2.65, 2.65, 2.64, 2.61]}, "spacings_between_them_A": [2.433, 2.85, 2.415, 2.84, 2.416, 2.85, 2.433], "their_changes_from_the_crystal's_percent": [-3.9, 12.6, -4.5, 12.2, -4.5, 12.6, -3.8], "each_face's_anions_and_any_foreign_ones_inside": {"top": ["2 O on 2 cations at 1.98 Å, -1.24 e", "2 O on 4 cations at 2.22 Å, -1.37 e"], "bottom": ["2 O on 2 cations at 1.98 Å, -1.24 e", "2 O on 4 cations at 2.22 Å, -1.37 e"]}, "cell_A": [[5.129, 0.328, 0.0], [0.334, 5.13, 0.0], [0.0, 0.0, 34.3]], "fractional_positions": {"O": "0.7304 0.4967 0.7958; 0.2386 0.9951 0.7957; 0.2317 0.4983 0.7427; 0.7373 0.9931 0.7424; 0.7347 0.5015 0.7188; 0.2398 0.9948 0.7186; 0.2933 0.5578 0.6659; 0.7997 0.0568 0.6653; 0.8325 0.5973 0.6416; 0.3386 0.0959 0.6411; 0.3959 0.6606 0.5867; 0.8985 0.1558 0.5864; 0.9021 0.6667 0.5669; 0.4047 0.1617 0.5665; 0.4631 0.7277 0.5120; 0.9691 0.2263 0.5114; 0.9990 0.7639 0.4886; 0.5050 0.2624 0.4881; 0.5635 0.8285 0.4335; 0.0661 0.3236 0.4332; 0.0697 0.8345 0.4136; 0.5724 0.3297 0.4133; 0.6296 0.8946 0.3589; 0.1356 0.3930 0.3584; 0.1685 0.9337 0.3347; 0.6749 0.4328 0.3341; 0.7283 0.9957 0.2814; 0.2334 0.4890 0.2813; 0.2307 0.9974 0.2576; 0.7364 0.4923 0.2573; 0.7294 0.9956 0.2043; 0.2378 0.4941 0.2042", "Zr": "0.9845 0.2461 0.7667; 0.4838 0.2428 0.6946; 0.1506 0.4131 0.6121; 0.6496 0.4090 0.5411; 0.3186 0.5812 0.4589; 0.8175 0.5774 0.3879; 0.4844 0.7477 0.3054; 0.9835 0.7447 0.2333", "Hf": "0.4842 0.7456 0.7649; 0.9812 0.7440 0.6952; 0.6525 0.9120 0.6115; 0.1477 0.9102 0.5417; 0.8205 0.0800 0.4584; 0.3157 0.0785 0.3885; 0.9869 0.2465 0.3048; 0.4838 0.2451 0.2351"}}, "notes_on_the_results": {"doubts": ["This film has left the phase that it was cut from, so its values are those of the lowest form that was found, and its energy for each area isn't that phase's surface energy. ", "It had left that phase before its lattice was freed."]}, "run_times": ["a crystal's r²SCAN+rVV10 relaxation in VASP, with steps from PET-MAD, 6 runs (12 to 24 atoms): 219 to 776 s each on 16 vCPUs (AMD EPYC, Intel Xeon).", "a search of the faces with the learned potential PET-MAD, 2 runs (48 atoms): 318 to 536 s each on 16 vCPUs (AMD EPYC, Intel Xeon).", "a film's r²SCAN+rVV10 relaxation in VASP, with steps from PET-MAD, 18 runs (48 atoms): 486 to 4,721 s each on 16 vCPUs (AMD EPYC, Intel Xeon).", "relaxations with the learned potential PET-MAD (48 atoms): 77 s on 8 vCPUs (AMD EPYC).", "a film's single points in VASP, in r²SCAN+rVV10, r²SCAN, PBEsol and the LDA, with Bader's charges by critic2 (48 atoms): 1,201 s on 16 vCPUs (AMD EPYC).", "a film's one-shot HSE06 single point in VASP, after one in r²SCAN+rVV10 (48 atoms): 873 s on 16 vCPUs (AMD EPYC).", "a film's HSE06 single point in VASP, after one in r²SCAN+rVV10 (48 atoms): 5,422 s on 32 vCPUs (Intel Xeon).", "a crystal's single points in VASP, in r²SCAN+rVV10, r²SCAN, PBEsol and the LDA, with Bader's charges by critic2 (12 atoms): 192 s on 8 vCPUs (AMD EPYC).", "a crystal's one-shot HSE06 single point in VASP, after one in r²SCAN+rVV10, 3 runs (12 atoms): 125 to 210 s each on 8 vCPUs (AMD EPYC).", "a crystal's HSE06 single point in VASP, after one in r²SCAN+rVV10 (12 atoms): 576 s on 16 vCPUs (Intel Xeon).", "a crystal's single points in VASP, in r²SCAN+rVV10, r²SCAN, PBEsol and the LDA, with Bader's charges by critic2, 2 runs (12 atoms): 215 to 322 s each on 16 vCPUs (AMD EPYC).", "a crystal's HSE06 single point in VASP, after one in r²SCAN+rVV10, 2 runs (12 atoms): 929 to 1,308 s each on 32 vCPUs (AMD EPYC)."]}